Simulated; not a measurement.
{"formula": "SrPu3V4O16", "space_group": "P-4m2", "property": "magnetic ground state among collinear orders", "method": {"name": "r²SCAN+U (U = 1 eV on Pu and 1 eV on V)", "program": "dft", "known_error": "Our tests don't give its error for the magnetic order of a compound of Np or Pu, and it can choose the wrong order, or give one to a crystal that really has none."}, "notes": ["The moments are spins alone, and a site's is that within a sphere whose radius is about 0.4 of its atom's shortest bond.", "A label such as Pu1 counts that element's sites, in the structure's order.", "The values with spin–orbit coupling rest on a further run, with no atom moved and the spins started along c. All the others leave it out. A small change in an actinide's spin doesn't show that the coupling matters little.", "The polarisation is averaged over about 0.1 eV.", "The moments on plutonium are the spins alone, without the orbital moment, which opposes the spin and is usually as large or larger. The real moments on plutonium, and their order, may be quite different, or they may vanish."], "caution": "Some of these results are doubtful; see the notes after them.", "values": {"magnetic_order": "ferromagnetic", "kind_of_order_is_decided_in_this_method": false, "net_moment_μB_per_formula_unit": 14.0, "magnetisation_T": 0.47, "site_moments_μB": {"Pu1": 4.26, "Pu2": 4.11, "V1": 0.07, "V3": 0.03}, "spin_polarisation_at_fermi_level_percent": 100, "whole_band_gap_of_the_insulating_spin_eV": 3.41, "with_spin_orbit": {"sizes_of_spin_moments_μB": {"Pu": {"from": 3.94, "to": 4.09}}, "net_spin_moment_μB_per_formula_unit": 13.53}, "without_it_on_the_same_k_points": {"sizes_of_spin_moments_μB": {"Pu": {"from": 4.11, "to": 4.26}}, "net_spin_moment_μB_per_formula_unit": 14.0}, "list_of_orders": [{"order": "parallel spins", "energy_meV_per_magnetic_atom": 0}, {"order": "spins opposed in half of the Pu1–Pu2 pairs at 4.00 Å, none of the Pu2–Pu2 pairs at 5.97 Å and none of the Pu1–Pu2 pairs at 6.03 Å", "energy_meV_per_magnetic_atom": 1.6}, {"order": "spins opposed in half of the Pu1–Pu2 pairs at 4.00 Å, none of the Pu2–Pu2 pairs at 5.97 Å and all of the Pu1–Pu2 pairs at 6.03 Å", "energy_meV_per_magnetic_atom": 4.0}, {"order": "spins opposed in all of the Pu1–Pu2 pairs at 4.00 Å, half of the Pu2–Pu2 pairs at 5.97 Å and none of the Pu1–Pu2 pairs at 6.03 Å", "energy_meV_per_magnetic_atom": 4.8}]}, "structure": {"cell": {"a": 7.32, "c": 6.427}, "sites": [["Sr", "1a", 0, 0, 0], ["Pu", "1c", 0.5, 0.5, 0.5], ["Pu", "2g", 0, 0.5, 0.248], ["V", "1b", 0.5, 0.5, 0], ["V", "1d", 0, 0, 0.5], ["V", "2g", 0, 0.5, 0.7462], ["O", "4j", 0.1874, 0, 0.6606], ["O", "4j", 0.3269, 0, 0.0806], ["O", "4k", 0.1821, 0.5, 0.5726], ["O", "4k", 0.3197, 0.5, 0.1703]], "relaxed_in": "r²SCAN+U (U = 1 eV on Pu and 1 eV on V)", "starting_structure": "a guess, made by putting other elements into another crystal's structure, and relaxing or resizing it with learned potentials"}, "ground_state": {"method": "r²SCAN+U", "program": "dft", "energy_above_hull_meV_per_atom": 0}, "notes_on_the_results": {"notes": ["By their coarse meshes of k-points, the list's energies can be several meV off.", "The magnetic order is undecided, since the lowest states are too close to rank with confidence. One of them has opposed spins and no net moment, and the values are for another.", "This is the lowest state found from 15 collinear starts. The list's distances and energies, per Pu, are from rougher runs with fewer k-points, on the structure relaxed from parallel spins. With the full k-points, and relaxed only where that promised a gain, the best other state lies 1.7 meV per Pu higher. The list leaves out further states, from +5.6 up.", "An order of the f orbitals strains the crystal by up to 2.2% and shifts atoms by up to 0.05 Å, which is averaged out in the structure that is given. Before that averaging, Pu2 has 8 O at 2.35 to 2.48 Å.", "The electrons with a U may settle in several states, and this is the lowest that a search found in this cell. The orbitals with a U have less symmetry than the starting structure, and the atoms were free to follow. An order of f orbitals can distort a crystal far more here than it really does. A run that starts from free atoms' orbitals, with high parallel spins, ends instead in another metallic state. That lies 4 meV per atom above the lowest state that a search of the orbitals finds, with both on a starting guess that a learned potential had relaxed and DFT hadn't.", "The ground state's Fermi level lies about 0.1 eV above a gap of about 0.6 eV, with 2 electrons between them for every 24 atoms, and about 0.1 eV below a gap of about 0.8 eV, with 1 hole between them for every 24 atoms. It is a half-metal, with its gap in the minority spin.", "The crystal comes out as a metal with its U, which suits insulators: a U favours moments, and an order of charges or orbitals that would open a gap can be missed."]}}